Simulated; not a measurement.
{"material": "amorphous Ta₇₅Zn₁₉Ti₆ oxide", "family": "optical oxide films and glasses", "design": {"base": "Ta", "second": "Zn", "second_percent": 19, "third": "Ti", "third_percent": 6, "fourth": null, "fourth_percent": 0}, "nominal_atomic_percent": {"O": 68.6, "Ta": 23.55, "Ti": 1.88, "Zn": 5.97}, "method": "One cell of this glass, which learned potentials quenched from the melt and DFT then relaxed. One cell's values scatter about the glass's. Springs kept the hot anions from pairing. So fast a quench leaves more disorder than a real glass has, and the composition may really crystallise or unmix. VASP then calculated the cells in r²SCAN+rVV10 at one k-point, without spin. A cell counts as relaxed if no force is over 0.15 eV/Å. A learned potential proposes how the ions follow a strain or a field, and directions in which it slides are pinned. That can leave one cell's modulus a fifth too high. The moduli are Voigt's averages, an upper bound. Neighbours are counted within 1.32 times the cation's usual distance to its three nearest anions, and their means are over the cations. The mean bond length averages each kind of bond's median. The formation energy is from the elements' crystals and molecules, whose runs had their own cutoff and k-meshes, with no correction. The electrons' responses are plain r²SCAN's. The spectrum is of independent electrons on a finer mesh, with the empty bands raised by HSE06's shift. Tauc's line is fitted where α is 30,000 to 200,000 per cm, and no gap is given where it ends well below the cells' lowest transitions. The index is at 633 nm, from ε∞ in a finite field, with that spectrum's dispersion.", "check_against_measurements": {"summary": "Against measurements on dense films and bulk glasses of oxides and oxynitrides, this method's mean error, and its root-mean-square error in a change, were: density 1% low and 5% (45 cases); Young's modulus 18% low and 21% (29 cases); index 1% high and 3% (34 cases); dielectric constant κ 3% low and 37% (76 cases); Tauc gap 13% low and 23% (31 cases, and 1 with no value). Over amorphous materials of all sorts, they were 1% high and 2% for 50 bond lengths, and 1% high and 13% for 53 coordination numbers. No formation energy or thermal conductivity was compared.", "properties": {"density": {"bar": "met", "least_change_taken_as_resolved": "12%"}, "Young's modulus": {"bar": "missed, with an error in a change of 21% (23% among films), against a bar of 11% and 64% for predicting no change", "least_change_taken_as_resolved": "26%"}, "refractive index": {"bar": "missed, with an error in a change of 4.1% among films, against a bar of 3.5% and 19% for predicting no change", "least_change_taken_as_resolved": "7%"}, "dielectric constant κ": {"bar": "missed, with an error in a change of 37% (45% among films), against a bar of 15% and 90% for predicting no change", "least_change_taken_as_resolved": "57%"}, "Tauc gap": {"bar": "missed, with an error in a change of 23%, against a bar of 9% and 39% for predicting no change", "least_change_taken_as_resolved": "26%"}, "mean bond length": {"bar": "missed, with an error in a change of 2.7% among films, against a bar of 2% and 22% for predicting no change", "least_change_taken_as_resolved": "4%"}, "mean coordination number": {"bar": "missed, with an error in a change of 13% (15% among films), against a bar of 10% and 69% for predicting no change", "least_change_taken_as_resolved": "17%"}}}, "atoms_in_the_cell": {"O": 70, "Ta": 24, "Ti": 2, "Zn": 6}, "density_g_per_cm3": 7.938, "youngs_modulus_gpa": 123.807, "mean_coordination": 5.719, "mean_bond_length_angstrom": 1.993, "formation_energy_ev_per_atom": -2.879, "bulk_modulus_gpa": 107.571, "shear_modulus_gpa": 47.32, "failures": [], "structure_from_the_learned_potential": {"cubic_cell_side_angstrom": 10.809, "positions_angstrom": {"O": [[9.354, 6.926, 6.895], [6.764, 5.13, 1.033], [10.362, 9.92, 8.836], [4.756, 3.738, 5.271], [6.894, 2.756, 3.878], [7.522, 10.376, 3.108], [10.523, 6.089, 8.879], [3.696, 3.544, 0.922], [7.451, 9.298, 0.211], [5.925, 7.154, 9.536], [1.53, 8.161, 1.825], [9.896, 9.186, 1.924], [2.375, 8.628, 9.711], [3.539, 8.537, 5.481], [5.169, 7.574, 3.547], [8.211, 6.607, 10.552], [7.464, 7.481, 2.264], [0.251, 7.931, 4.239], [10.056, 6.547, 1.708], [3.871, 10.69, 7.986], [2.129, 5.842, 5.932], [5.774, 9.006, 7.226], [4.038, 1.146, 5.929], [3.95, 7.272, 1.027], [2.443, 3.839, 3.916], [8.245, 8.471, 8.569], [2.566, 9.75, 3.314], [0.026, 4.348, 6.931], [8.031, 5.006, 3.352], [10.641, 0.637, 1.042], [6.181, 3.355, 9.9], [10.655, 2.785, 4.766], [10.203, 4.406, 0.226], [3.685, 7.124, 7.938], [10.454, 7.909, 10.438], [2.671, 6.501, 3.337], [4.192, 1.637, 3.105], [4.556, 5.231, 9.944], [6.448, 2.33, 6.486], [3.973, 1.302, 10.489], [6.33, 0.137, 9.013], [0.873, 8.203, 7.284], [8.333, 4.228, 5.917], [6.305, 5.921, 5.041], [10.278, 1.528, 7.191], [0.471, 2.406, 9.952], [9.362, 3.011, 2.301], [0.082, 5.246, 4.081], [0.507, 0.327, 3.606], [9.77, 10.016, 5.575], [8.781, 1.354, 4.69], [5.995, 5.118, 7.766], [2.218, 10.608, 0.801], [7.579, 0.047, 6.889], [1.621, 0.375, 6.156], [2.103, 6.136, 10.038], [1.559, 2.687, 1.812], [1.45, 5.377, 1.521], [2.114, 2.889, 6.289], [4.767, 9.644, 1.985], [8.849, 1.45, 9.775], [7.635, 8.513, 5.106], [8.219, 4.696, 8.841], [4.674, 2.153, 8.123], [5.949, 0.193, 5.063], [4.816, 5.033, 2.768], [6.405, 1.124, 1.034], [4.715, 9.153, 10.003], [1.733, 0.609, 8.834], [2.677, 3.213, 8.812]], "Ta": [[10.125, 8.067, 8.484], [8.764, 3.252, 4.12], [0.815, 10.017, 2.087], [10.79, 2.498, 0.955], [2.477, 7.501, 6.626], [6.35, 4.322, 6.211], [0.37, 6.044, 10.761], [3.531, 8.189, 2.662], [4.212, 3.203, 9.895], [7.858, 10.396, 5.076], [10.758, 0.837, 5.371], [2.813, 1.686, 7.539], [3.104, 10.342, 9.812], [10.41, 1.009, 8.955], [5.717, 0.627, 7.174], [6.472, 8.989, 8.941], [1.143, 4.251, 5.381], [6.379, 6.007, 3.027], [8.754, 7.949, 0.974], [5.227, 2.054, 4.52], [6.478, 10.244, 1.61], [3.792, 7.148, 9.931], [2.97, 4.614, 2.363], [6.703, 5.33, 9.885]], "Ti": [[0.701, 6.717, 3.072], [9.392, 5.186, 7.521]], "Zn": [[7.042, 1.654, 10.118], [3.022, 10.424, 5.047], [9.493, 7.913, 5.248], [8.706, 4.854, 1.442], [3.19, 1.461, 1.513], [5.744, 7.92, 5.498]]}}, "structure_relaxed_by_dft": {"cubic_cell_side_angstrom": 10.757, "positions_angstrom": {"O": [[9.372, 6.884, 6.844], [6.656, 5.117, 1.036], [10.211, 9.89, 8.9], [4.691, 3.689, 5.329], [6.836, 2.758, 3.885], [7.491, 10.351, 3.061], [10.424, 6.074, 8.893], [3.563, 3.596, 0.8], [7.476, 9.283, 0.201], [5.872, 7.15, 9.485], [1.505, 8.11, 1.905], [9.881, 9.093, 2.153], [2.289, 8.597, 9.751], [3.6, 8.423, 5.301], [5.193, 7.494, 3.46], [8.18, 6.556, 10.567], [7.433, 7.449, 2.253], [0.769, 7.738, 4.647], [10.02, 6.515, 1.784], [3.852, 10.646, 7.946], [2.243, 5.661, 6.017], [5.742, 8.983, 7.157], [3.999, 1.113, 5.862], [3.88, 7.263, 0.982], [2.439, 3.753, 3.953], [8.189, 8.367, 8.502], [2.567, 9.743, 3.263], [0.061, 4.304, 6.954], [8.014, 5.0, 3.336], [10.584, 0.551, 0.986], [6.08, 3.372, 9.828], [10.549, 2.847, 4.701], [10.17, 4.367, 0.239], [3.481, 7.273, 7.827], [10.414, 7.898, 10.46], [2.717, 6.418, 3.344], [4.157, 1.7, 3.016], [4.476, 5.244, 9.784], [6.455, 2.324, 6.496], [3.859, 1.367, 10.364], [6.334, 0.169, 8.956], [0.87, 8.191, 7.327], [8.3, 4.211, 5.893], [6.264, 5.875, 5.001], [10.147, 1.488, 7.204], [0.562, 2.393, 9.918], [9.237, 2.98, 2.248], [0.105, 5.253, 4.136], [0.563, 0.438, 3.6], [9.825, 10.008, 5.498], [8.792, 1.348, 4.665], [5.965, 5.159, 7.729], [2.239, 10.557, 0.812], [7.571, 0.016, 6.838], [1.613, 0.056, 6.197], [2.07, 6.083, 10.003], [1.468, 2.696, 1.832], [1.427, 5.397, 1.6], [1.716, 2.448, 6.071], [4.755, 9.591, 1.976], [8.869, 1.619, 9.934], [7.741, 8.45, 5.047], [8.166, 4.667, 8.805], [4.616, 2.161, 8.03], [5.958, 0.228, 5.013], [4.783, 4.899, 2.795], [6.299, 1.164, 1.012], [4.683, 9.138, 9.939], [1.677, 0.558, 8.76], [2.587, 3.222, 8.537]], "Ta": [[10.088, 8.021, 8.47], [8.711, 3.248, 4.103], [0.83, 10.02, 2.125], [10.662, 2.455, 0.93], [2.338, 7.481, 6.36], [6.313, 4.323, 6.183], [0.364, 6.023, 0.009], [3.541, 8.148, 2.637], [4.105, 3.246, 9.711], [7.907, 10.35, 5.025], [0.097, 0.948, 5.414], [2.75, 1.589, 7.453], [3.077, 10.288, 9.773], [10.343, 1.013, 8.978], [5.71, 0.64, 7.105], [6.452, 8.965, 8.87], [1.155, 4.21, 5.362], [6.348, 5.945, 2.957], [8.755, 7.942, 1.023], [5.171, 2.049, 4.464], [6.448, 10.226, 1.569], [3.728, 7.147, 9.791], [2.954, 4.54, 2.374], [6.655, 5.324, 9.81]], "Ti": [[0.778, 6.703, 3.111], [9.37, 5.16, 7.486]], "Zn": [[7.008, 1.713, 10.069], [3.049, 10.32, 5.009], [9.699, 7.995, 5.278], [8.641, 4.845, 1.404], [3.126, 1.52, 1.447], [5.806, 7.884, 5.427]]}}, "run_times": ["melt and quench on the learned potential PET-MAD-S 1.6 (with VASP's single points, to correct its pressure), 6 runs (102 atoms): 6,318 to 8,492 s each on 4 vCPUs (AMD EPYC).", "r²SCAN+rVV10 relaxation in VASP, 6 runs (102 atoms): 814 to 3,129 s each on 16 vCPUs (AMD EPYC, Intel Xeon).", "r²SCAN response to a field in VASP, 4 runs (102 atoms): 1,571 to 3,967 s each on 16 vCPUs (AMD EPYC).", "r²SCAN response to a field in VASP (again, by damped steps, as the Born charges had missed their sum rule) (102 atoms): 3,952 s on 16 vCPUs (AMD EPYC).", "r²SCAN+rVV10 force constants in VASP, 4 runs (102 atoms): 862 to 1,753 s each on 16 vCPUs (AMD EPYC, Intel Xeon).", "r²SCAN+rVV10 elastic constants in VASP, 6 runs (102 atoms): 1,440 to 3,256 s each on 16 vCPUs (AMD EPYC, Intel Xeon).", "HSE06 levels in VASP, 4 runs (102 atoms): 221 to 235 s each on 16 vCPUs (AMD EPYC, Intel Xeon).", "r²SCAN optical spectrum in VASP, 4 runs (102 atoms): 568 to 1,277 s each on 16 vCPUs (AMD EPYC, Intel Xeon)."]}